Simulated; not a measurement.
{"formula": "NiCO3", "space_group": "R-3c", "property": "the elastic constants, and the bulk, shear and Young's moduli", "method": {"name": "small strains, starting from the crystal as relaxed in r²SCAN", "program": "VASP 6.6.1", "run_in": "r²SCAN", "as_run": ["VASP strained the relaxed crystal, in r²SCAN."], "by_quantity": ["bulk modulus: r²SCAN, Hill's mean"], "in_general": "The cell is strained slightly along each independent direction, its atoms are relaxed, and the elastic constants are read from the stresses, in the ground state's own method and magnetic order. The moduli are Hill's means for a dense polycrystal at 0 K. They say how a perfect crystal gives at first, and nothing of when it yields or breaks. Our DFT code, VASP or ABINIT gives the forces and stresses, and our own scripts fit the constants to them. Outside our DFT code they also relax the atoms, and they correct VASP's stress for its cutoff."}, "notes": ["VASP strained the relaxed crystal, in r²SCAN."], "values": {"bulk_modulus_in_GPa": 150, "shear_modulus_in_GPa": 79, "Young's_modulus_in_GPa": 201}, "structure": {"cell": {"a": 4.593, "c": 14.645}, "sites": [["Ni", "6b", 0, 0, 0], ["C", "6a", 0, 0, 0.25], ["O", "18e", 0.2797, 0, 0.25]], "relaxed_in": "r²SCAN", "starting_structure": "a measured one from the Crystallography Open Database"}, "notes_on_the_results": {"notes": ["Elastic constants in GPa (atoms relaxed under strains of about 1%, x along a and y in the plane of a and b): C₁₁ = 315, C₁₂ = 107, C₁₃ = 91.5, C₃₃ = 185, C₄₄ = 69.2, C₁₄ = 23.4.", "A polycrystal, by Hill's mean: bulk modulus 150 GPa, shear modulus 78.9 GPa, Young's modulus 201 GPa, Poisson's ratio 0.28."]}, "run_times": {"this_calculation": ["The learned potential PET-OMat, finite-difference Hessian to precondition DFT's relaxation, 5 runs (10 atoms): 9 to 10 s each on 4 vCPUs (AMD EPYC), summing to 48 s.", "VASP, r²SCAN relaxation in a fixed cell for the elastic constants, 5 runs (10 atoms, 200 k-points, spin-polarised): from 4.6 min (2 steps) to 12 min (4 steps) on 16 vCPUs, summing to 46 min.", "Together these used 12 vCPU-hours."]}}